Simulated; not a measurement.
{"series": "HF splitting across the bonds of amorphous Na₂Si₂O₅", "what_changes": "the bond", "about": "These values are gathered from the members' own records, and the series may have further members that aren't given here. A pair of members is compared in the methods that have both. The methods disagree on it if two put it in opposite orders, each by more than any stated margin, and it's otherwise too close to tell if one is within that margin. Signs are counted likewise. A percentage is null where the mean size is within the margin. Agreement between methods doesn't show that they're right.", "quantities": [{"quantity": "the lowest energy of reaction, in eV", "methods_and_checks": ["Plane-wave PAW DFT in VASP 6.6.1, at Γ, in periodic amorphous cells with no surface, which a learned potential quenched or annealed and DFT relaxed. The learned potential PET-MAD searched the bonds, and r²SCAN+rVV10 repeated a few. The other methods are single points at its structures. A molecule H–Y splits across a bond M–X, to give M–Y and X–H. It reacts, with no second one to help it, and energies have no zero-point term. A top is a path's highest saddle, and its barrier counts from the lowest minimum found before it, inside the film. A lowest value is among the few bonds that DFT repeated, and a typical one is a mean over about three near the potential's median. Energies over the free gas include the strain of making room in a cell of fixed volume, which a surface would spare, and which can outweigh the bonds' own energies in a dense film or for a large molecule. At a metal, Y usually ends among several cations, of which M is only one and needn't be the nearest, so a film's different bonds can give much the same products. In a silicate X may have no second Si, so that the reaction there cuts no bridge between two Si. These reactions missed our thin check against measurements: the lowest energies of reaction were about 1.1 eV (530%) too low, the measured ones lay between our lowest and typical ones, and one of three orders was wrong. In small molecules all four functionals put such tops about 0.2 eV (15%) under CCSD(T)'s, so their agreement doesn't bound the error. A typical value is also unsure by about 0.2 eV (11 to 27%), from the choice of bonds. In films with a metal, a harder search moved values by up to 0.4 eV (about half their size), and a large molecule's typical ones by far more."], "members": [{"member": "Na–O", "r²SCAN+rVV10": -2.04, "r²SCAN": -1.91, "rev-vdW-DF2": -1.89, "PBE0-D3(BJ)": -1.95}, {"member": "Si–O", "note": "M and X stay bonded.", "r²SCAN+rVV10": -1.46, "r²SCAN": -1.31, "rev-vdW-DF2": -1.3, "PBE0-D3(BJ)": -1.34}], "agreement": {"margin": 0.1, "all methods": {"on_each_member's_sign": {"agree": 2, "disagree": 0}, "on_each_pair's_order": {"agree": 1, "disagree": 0}}, "r²SCAN against r²SCAN+rVV10": {"on_each_member's_sign": {"agree": 2, "disagree": 0}, "on_each_pair's_order": {"agree": 1, "disagree": 0}, "mean_difference": 0.14, "mean_absolute_difference_as_percent_of_the_mean_size": 8.0, "mean_absolute_difference_in_changes_between_members_as_percent_of_their_mean_size": 3.4}, "rev-vdW-DF2 against r²SCAN+rVV10": {"on_each_member's_sign": {"agree": 2, "disagree": 0}, "on_each_pair's_order": {"agree": 1, "disagree": 0}, "mean_difference": 0.155, "mean_absolute_difference_as_percent_of_the_mean_size": 8.9, "mean_absolute_difference_in_changes_between_members_as_percent_of_their_mean_size": 1.7}, "PBE0-D3(BJ) against r²SCAN+rVV10": {"on_each_member's_sign": {"agree": 2, "disagree": 0}, "on_each_pair's_order": {"agree": 1, "disagree": 0}, "mean_difference": 0.105, "mean_absolute_difference_as_percent_of_the_mean_size": 6.0, "mean_absolute_difference_in_changes_between_members_as_percent_of_their_mean_size": 5.2}}}, {"quantity": "a typical energy of reaction, in eV", "methods_and_checks": ["Plane-wave PAW DFT in VASP 6.6.1, at Γ, in periodic amorphous cells with no surface, which a learned potential quenched or annealed and DFT relaxed. The learned potential PET-MAD searched the bonds, and r²SCAN+rVV10 repeated a few. The other methods are single points at its structures. A molecule H–Y splits across a bond M–X, to give M–Y and X–H. It reacts, with no second one to help it, and energies have no zero-point term. A top is a path's highest saddle, and its barrier counts from the lowest minimum found before it, inside the film. A lowest value is among the few bonds that DFT repeated, and a typical one is a mean over about three near the potential's median. Energies over the free gas include the strain of making room in a cell of fixed volume, which a surface would spare, and which can outweigh the bonds' own energies in a dense film or for a large molecule. At a metal, Y usually ends among several cations, of which M is only one and needn't be the nearest, so a film's different bonds can give much the same products. In a silicate X may have no second Si, so that the reaction there cuts no bridge between two Si. These reactions missed our thin check against measurements: the lowest energies of reaction were about 1.1 eV (530%) too low, the measured ones lay between our lowest and typical ones, and one of three orders was wrong. In small molecules all four functionals put such tops about 0.2 eV (15%) under CCSD(T)'s, so their agreement doesn't bound the error. A typical value is also unsure by about 0.2 eV (11 to 27%), from the choice of bonds. In films with a metal, a harder search moved values by up to 0.4 eV (about half their size), and a large molecule's typical ones by far more."], "members": [{"member": "Na–O", "note": "It's over 3 bonds. The potential found a path of this reaction's own at only 15 of 24 random bonds. M and X stay bonded at 2 of them.", "r²SCAN+rVV10": -0.97, "r²SCAN": -0.82, "rev-vdW-DF2": -0.77, "PBE0-D3(BJ)": -0.83}, {"member": "Si–O", "note": "It's over 3 bonds.", "r²SCAN+rVV10": -0.19, "r²SCAN": -0.01, "rev-vdW-DF2": -0.03, "PBE0-D3(BJ)": 0.02}], "agreement": {"margin": 0.1, "all methods": {"on_each_member's_sign": {"agree": 1, "disagree": 0, "too_close_to_tell": 1}, "on_each_pair's_order": {"agree": 1, "disagree": 0}}, "r²SCAN against r²SCAN+rVV10": {"on_each_member's_sign": {"agree": 1, "disagree": 0, "too_close_to_tell": 1}, "on_each_pair's_order": {"agree": 1, "disagree": 0}, "mean_difference": 0.165, "mean_absolute_difference_as_percent_of_the_mean_size": 28.4, "mean_absolute_difference_in_changes_between_members_as_percent_of_their_mean_size": 3.8}, "rev-vdW-DF2 against r²SCAN+rVV10": {"on_each_member's_sign": {"agree": 1, "disagree": 0, "too_close_to_tell": 1}, "on_each_pair's_order": {"agree": 1, "disagree": 0}, "mean_difference": 0.18, "mean_absolute_difference_as_percent_of_the_mean_size": 31.0, "mean_absolute_difference_in_changes_between_members_as_percent_of_their_mean_size": 5.1}, "PBE0-D3(BJ) against r²SCAN+rVV10": {"on_each_member's_sign": {"agree": 1, "disagree": 0, "too_close_to_tell": 1}, "on_each_pair's_order": {"agree": 1, "disagree": 0}, "mean_difference": 0.175, "mean_absolute_difference_as_percent_of_the_mean_size": 30.2, "mean_absolute_difference_in_changes_between_members_as_percent_of_their_mean_size": 9.0}}}]}